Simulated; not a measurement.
{"formula": "La2Rh4AuAs3", "space_group": "P-4m2", "property": "orbital make-up of the electronic states", "method": {"name": "r²SCAN, with Löwdin's projections of the states", "program": "our DFT code", "known_error": "In our tests on 61 crystals, our DFT code and VASP agreed within 0.05 eV on a centre and 1 point on a share nine times in ten, but another choice of orbitals often changes a share by 10 to 60% of itself, and typically moves a centre by 0.1 eV, or by 0.3 for an early metal's d and 0.7 for a metal's p."}, "notes": ["Our DFT code projects the states on free atoms' orbitals, made orthogonal by Löwdin's method, and our own script averages over energy, so counts and shares are approximate.", "A shell's centre is the mean energy of the middle 80% of its filled states, over all its element's atoms, and its marks are the means around their 10% and 90% points. Its count includes its share of the bonds, so a formally empty shell has one too.", "Energies are from the Fermi level, and states are counted down to −12 eV, or −17 for La 5d, As 4s and As 4p. A shell may have gaps between its marks, so its centre is a mean and needn't be a level. Weight in a distant band can pull a mark far out, and the centre too.", "Densities of states are of both spins, and are converged to about 5%, except beside narrow peaks and in dips. Those at the Fermi level are averaged over about 0.1 eV, so beside a steep edge they take in its tail.", "The rest of the states lies in shells that aren't named, such as most elements' outer s, or in no orbital, as between the atoms. Most metals' empty p shells aren't projected on, so their neighbours' counts and shares take in part of that weight.", "The d shell of La is wide enough to take in part of the neighbours' states, so its weight in the filled states and at the Fermi level can be too high.", "The f shell of La is empty in the free atom, so its count is mixed in from other states, and its weight in the filled states and at the Fermi level depends much on the projection.", "These states are calculated without spin–orbit coupling, which would split Au 5d."], "values": {"filled_shells": {"La 5d": {"electrons_per_atom": 2.1, "centre_eV": -2.88, "lower_mark_eV": null, "upper_mark_eV": -0.5}, "La 4f": {"electrons_per_atom": 0.2, "centre_eV": -1.95, "lower_mark_eV": -5.0, "upper_mark_eV": -0.3}, "Rh 4d": {"electrons_per_atom": 8.3, "centre_eV": -2.75, "lower_mark_eV": -5.2, "upper_mark_eV": -1.1}, "Au 5d": {"electrons_per_atom": 9.6, "centre_eV": -4.88, "lower_mark_eV": -5.9, "upper_mark_eV": -2.0}, "As 4s": {"electrons_per_atom": 1.5, "centre_eV": -11.98, "lower_mark_eV": -12.4, "upper_mark_eV": -7.3}, "As 4p": {"electrons_per_atom": 3.5, "centre_eV": -4.32, "lower_mark_eV": -6.1, "upper_mark_eV": -1.0}}, "states_at_the_fermi_level_per_eV_per_atom": 0.38, "mean_states_per_eV_per_atom_in_ranges_from_the_fermi_level": {"−1.5 to 0 eV": 0.63, "−0.3 to 0 eV": 0.34, "0 to 0.3 eV": 0.69, "0 to 1.5 eV": 0.52}, "shares_at_the_fermi_level_percent": {"Rh 4d": 50, "As 4p": 20, "La 5d": 17, "La 4f": 3, "Au 5d": 2, "As 4s": 1, "the rest": 7}, "states_at_the_fermi_level_per_eV_per_atom_of_its_element": {"La 5d": 0.32, "La 4f": 0.062, "Rh 4d": 0.47, "Au 5d": 0.093, "As 4s": 0.01, "As 4p": 0.25}}, "structure": {"cell": {"a": 4.228, "c": 10.58}, "sites": [["La", "2g", 0, 0.5, 0.2579], ["Rh", "1a", 0, 0, 0], ["Rh", "1b", 0.5, 0.5, 0], ["Rh", "2g", 0, 0.5, 0.6482], ["Au", "1c", 0.5, 0.5, 0.5], ["As", "1d", 0, 0, 0.5], ["As", "2g", 0, 0.5, 0.8714]], "relaxed_in": "r²SCAN", "starting_structure": "a calculated one from the Alexandria database"}, "ground_state": {"method": "r²SCAN", "program": "our DFT code", "energy_above_hull_meV_per_atom": 80, "magnetic_order": "none"}, "notes_on_the_results": {"notes": ["Part of La 5d lies far down, among the s bands, which pull its lower mark down to −7.9 eV, so that isn't given as a value.", "Within 1.5 eV of the Fermi level the density of states, per eV and atom and averaged over about 0.1 eV, is highest (0.87) at −1.25 eV. It stays above half of that from −2.73 to −0.28 eV, which reaches beyond those 1.5 eV. Within 1.5 eV of the Fermi level it is lowest (0.31) at +1.00 eV."]}, "run_times": {"this_property": ["Our DFT code, r²SCAN single point with density of states (10 atoms, 324 k-points, 1,792-point k-mesh for the density of states): 37 s on 16 vCPUs (AMD EPYC)."]}}